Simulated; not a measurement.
{"series": "Core levels of the products of the adsorption of chlorinating gases on bare Pt(111)", "what_changes": "the gas", "about": "These values are gathered from the members' own records, and the series may have further members that aren't given here. A pair of members is compared in the methods that have both. The methods disagree on it if two put it in opposite orders, each by more than any stated margin, and it's otherwise too close to tell if one is within that margin. Signs are counted likewise. A percentage is null where the mean size is within the margin. Agreement between methods doesn't show that they're right.", "quantities": [{"quantity": "Cl 2p3/2 binding energy from the Fermi level, in eV", "methods_and_checks": ["Plane-wave PAW DFT in VASP 6.6.1, as the difference of total energies with and without a core hole, corrected on a surface for the hole's periodic images. Each functional takes the same structure, which r²SCAN+rVV10 in our DFT code relaxed, mostly from a learned potential's proposal. Each element's binding energies are tied to one measured line, so the functionals' agreement on their size shows little, and it's their changes between members that test them. The runs have a frozen core, and on our test molecules r²SCAN's 2p shifts of Al, Si, P and S were on average 6 to 7% larger than all-electron PySCF's, by up to 0.6 eV, and some metals' were off by as large a share or more. A small shift whose initial- and final-state parts nearly cancel can be off by a larger one. A member with unlike atoms of an element gives the sort that its note names. Unless the quantity names an element, that atom can be of another element from one member to the next, as the one that binds comes first. Outside metals each face has its own zero, its vacuum level, so a change of binding energy between faces includes that of their potentials, and spectra wouldn't show it as it stands. Members can differ in their site and coverage, and their own records have the known errors."], "members": [{"member": "HCl", "note": "2p3/2 of Cl, bonded to 3 Pt of the surface", "r²SCAN": 198.45, "RPBE": 198.55, "PBEsol": 198.6}, {"member": "Cl2", "note": "2p3/2 of Cl, bonded to 3 Pt of the surface", "r²SCAN": 198.37, "RPBE": 198.47, "PBEsol": 198.52}], "agreement": {"margin": 0.1, "all methods": {"on_each_member's_sign": {"agree": 2, "disagree": 0}, "on_each_pair's_order": {"agree": 0, "disagree": 0, "too_close_to_tell": 1}}, "RPBE against r²SCAN": {"on_each_member's_sign": {"agree": 2, "disagree": 0}, "on_each_pair's_order": {"agree": 0, "disagree": 0, "too_close_to_tell": 1}, "mean_difference": 0.1, "mean_absolute_difference_as_percent_of_the_mean_size": 0.1, "mean_absolute_difference_in_changes_between_members_as_percent_of_their_mean_size": null}, "PBEsol against r²SCAN": {"on_each_member's_sign": {"agree": 2, "disagree": 0}, "on_each_pair's_order": {"agree": 0, "disagree": 0, "too_close_to_tell": 1}, "mean_difference": 0.15, "mean_absolute_difference_as_percent_of_the_mean_size": 0.1, "mean_absolute_difference_in_changes_between_members_as_percent_of_their_mean_size": null}}}, {"quantity": "shift of the named atom's line from the free molecule's, in eV", "methods_and_checks": ["Plane-wave PAW DFT in VASP 6.6.1, as the difference of total energies with and without a core hole, corrected on a surface for the hole's periodic images. Each functional takes the same structure, which r²SCAN+rVV10 in our DFT code relaxed, mostly from a learned potential's proposal. Each element's binding energies are tied to one measured line, so the functionals' agreement on their size shows little, and it's their changes between members that test them. The runs have a frozen core, and on our test molecules r²SCAN's 2p shifts of Al, Si, P and S were on average 6 to 7% larger than all-electron PySCF's, by up to 0.6 eV, and some metals' were off by as large a share or more. A small shift whose initial- and final-state parts nearly cancel can be off by a larger one. A member with unlike atoms of an element gives the sort that its note names. Unless the quantity names an element, that atom can be of another element from one member to the next, as the one that binds comes first. Outside metals each face has its own zero, its vacuum level, so a change of binding energy between faces includes that of their potentials, and spectra wouldn't show it as it stands. Members can differ in their site and coverage, and their own records have the known errors."], "members": [{"member": "HCl", "note": "2p3/2 of Cl, bonded to 3 Pt of the surface; counted from free HCl's Cl bonded to H", "r²SCAN": -3.15, "RPBE": -3.31, "PBEsol": -2.96}, {"member": "Cl2", "note": "2p3/2 of Cl, bonded to 3 Pt of the surface; counted from free Cl2's Cl bonded to Cl", "r²SCAN": -3.76, "RPBE": -3.83, "PBEsol": -3.55}], "agreement": {"margin": 0.1, "all methods": {"on_each_member's_sign": {"agree": 2, "disagree": 0}, "on_each_pair's_order": {"agree": 1, "disagree": 0}}, "RPBE against r²SCAN": {"on_each_member's_sign": {"agree": 2, "disagree": 0}, "on_each_pair's_order": {"agree": 1, "disagree": 0}, "mean_difference": -0.115, "mean_absolute_difference_as_percent_of_the_mean_size": 3.3, "mean_absolute_difference_in_changes_between_members_as_percent_of_their_mean_size": 14.8}, "PBEsol against r²SCAN": {"on_each_member's_sign": {"agree": 2, "disagree": 0}, "on_each_pair's_order": {"agree": 1, "disagree": 0}, "mean_difference": 0.2, "mean_absolute_difference_as_percent_of_the_mean_size": 5.8, "mean_absolute_difference_in_changes_between_members_as_percent_of_their_mean_size": 3.3}}}, {"quantity": "shift from the substrate's own line, of a surface atom that the species has changed, in eV", "methods_and_checks": ["Plane-wave PAW DFT in VASP 6.6.1, as the difference of total energies with and without a core hole, corrected on a surface for the hole's periodic images. Each functional takes the same structure, which r²SCAN+rVV10 in our DFT code relaxed, mostly from a learned potential's proposal. Each element's binding energies are tied to one measured line, so the functionals' agreement on their size shows little, and it's their changes between members that test them. The runs have a frozen core, and on our test molecules r²SCAN's 2p shifts of Al, Si, P and S were on average 6 to 7% larger than all-electron PySCF's, by up to 0.6 eV, and some metals' were off by as large a share or more. A small shift whose initial- and final-state parts nearly cancel can be off by a larger one. A member with unlike atoms of an element gives the sort that its note names. Unless the quantity names an element, that atom can be of another element from one member to the next, as the one that binds comes first. Outside metals each face has its own zero, its vacuum level, so a change of binding energy between faces includes that of their potentials, and spectra wouldn't show it as it stands. Members can differ in their site and coverage, and their own records have the known errors."], "members": [{"member": "HCl", "note": "4f7/2 of surface Pt bonded to 9 Pt, and to Cl of the species", "r²SCAN": -0.08, "RPBE": -0.12, "PBEsol": -0.11}, {"member": "Cl2", "note": "4f7/2 of surface Pt bonded to 9 Pt, and to Cl of the species", "r²SCAN": -0.11, "RPBE": -0.13, "PBEsol": -0.13}], "agreement": {"margin": 0.1, "all methods": {"on_each_member's_sign": {"agree": 1, "disagree": 0, "too_close_to_tell": 1}, "on_each_pair's_order": {"agree": 0, "disagree": 0, "too_close_to_tell": 1}}, "RPBE against r²SCAN": {"on_each_member's_sign": {"agree": 1, "disagree": 0, "too_close_to_tell": 1}, "on_each_pair's_order": {"agree": 0, "disagree": 0, "too_close_to_tell": 1}, "mean_difference": -0.03, "mean_absolute_difference_as_percent_of_the_mean_size": null, "mean_absolute_difference_in_changes_between_members_as_percent_of_their_mean_size": null}, "PBEsol against r²SCAN": {"on_each_member's_sign": {"agree": 1, "disagree": 0, "too_close_to_tell": 1}, "on_each_pair's_order": {"agree": 0, "disagree": 0, "too_close_to_tell": 1}, "mean_difference": -0.025, "mean_absolute_difference_as_percent_of_the_mean_size": null, "mean_absolute_difference_in_changes_between_members_as_percent_of_their_mean_size": null}}}]}